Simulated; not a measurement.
{"formula": "WS2", "space_group": "P6_3/mmc", "property": "point defect", "of": {"defect": "interstitial Ru"}, "method": {"name": "HSE06 supercell at one k-point, with the atoms relaxed from where r²SCAN+rVV10 left them after a search in PBEsol, and corrected for its size, with r²SCAN+rVV10's changes of energy in a larger supercell of 114 atoms", "program": "VASP 6.6.1, with our DFT code for the band gap and the permittivities, and pydefect 0.10.1 for the correction", "known_error": "Twelve levels of V to Ni in five semiconductors, none an oxide or halide, lay 0.2 eV too near the valence band on average and up to 0.75; those tests had no larger supercell, no relaxation in the hybrid and no 4d or 5d guest. This method failed a later check on impurities of many sorts, though it would have passed without the cases in Ge. It missed 11 of 52 measured levels, and we allowed at most a fifth. With each missed one put at a band edge, it was off by 17% of the gap on average, and a guess of mid-gap by 24%. That leaves out 54 more, which it hadn't settled or hadn't been run for. Of the 33 in hosts other than Ge it missed 2, and was off by 9%, against that guess's 24%."}, "notes": ["Charges from +4 to −2 were calculated, in a supercell of 54 atoms whose images lie 9.5 Å apart. There, at one mean-value k-point, away from Γ, VASP relaxed 28 defect structures with PBEsol, and then, with r²SCAN+rVV10, the best at each charge that the defect held. A relaxation stops, often at its first step in the second functional, once it is predicted to gain under 4 meV more in the first or 8 meV in the second, and that gain is counted. One that runs out of steps may have up to 50 meV left. The size correction (after Kumagai and Oba) uses a static permittivity of 5.4 to 13.3 by axis.", "Each charge's spin was chosen at a k-point that splits degenerate levels, and in PBEsol unless another came close there, so a higher one may be the true one. Only its likeliest places were calculated, so a lower one may have been missed. Only the nearest neighbours are listed, so longer bonds may be left out.", "The remaining notes are on the crystal's structure and ground state.", "The gap in r²SCAN+rVV10 is typically 20 to 30% too narrow, by our tests."], "caution": "Some of these results are doubtful; see the notes after them.", "values": {"host_band_gap_eV": 1.59, "stable_charges": [2, 1, 0, -1, -2], "transition_levels": [{"charges": "+2/+1", "above_valence_band_eV": 0.32, "below_conduction_band_eV": 1.27}, {"charges": "+1/0", "above_valence_band_eV": 0.55, "below_conduction_band_eV": 1.04}, {"charges": "0/-1", "above_valence_band_eV": 1.04, "below_conduction_band_eV": 0.55}, {"charges": "-1/-2", "above_valence_band_eV": 1.45, "below_conduction_band_eV": 0.14}], "capture_of_a_carrier": {"charge_before": 1, "captures": "electron", "zero_phonon_line_eV": 1.04, "relaxation_energy_eV": 0.13, "mean_phonon_energy_meV": 38, "huang_rhys_factor": 3.3, "classical_barrier_to_nonradiative_capture_eV": 1.65, "emission_peak_if_radiative_eV": 0.91, "emission_width_at_300_K_eV": 0.21}}, "structure": {"cell": {"a": 3.17, "c": 12.492}, "sites": [["W", "2c", "1/3", "2/3", 0.25], ["S", "4f", "1/3", "2/3", 0.6249]], "relaxed_in": "r²SCAN+rVV10", "starting_structure": "a measured one from the Crystallography Open Database"}, "ground_state": {"method": "r²SCAN+rVV10", "program": "our DFT code", "energy_above_hull_meV_per_atom": 0, "magnetic_order": "none"}, "notes_on_the_results": {"notes": ["VASP then relaxed the perfect cell and seven of the defect's structures in HSE06, on the same lattice but without dispersion forces. The perfect cell's atoms moved by up to 0.02 Å, which gained 0.13 eV, and the defect's structures were given the same moves beforehand. The valence-band top is the perfect cell's highest level, moved by r²SCAN's step from its k-point to the true top. The gap of 1.59 eV is HSE06's by our DFT code on r²SCAN's structure, plus the 0.01 eV by which relaxing widened it at the cell's k-point. These values leave out spin–orbit coupling, which narrows the ground state's gap by 0.05 eV.", "With r²SCAN+rVV10, VASP also relaxed the states that are stable or nearly so in a larger supercell, of 114 atoms whose images lie 13.8 Å apart, and corrected them likewise. That changed their energies by +0.14 eV at +2, +0.07 eV at +1, +0.01 eV at 0, +0.05 eV at −1 and +0.18 eV at −2. HSE06 wasn't run in that cell, and its energies at those charges are given the same changes. A still larger cell might move a level by up to as much again, either way.", "As the Fermi level rises through the gap, the defect's charge goes from +2 to +1, then 0, then −1, then −2. (+2/+1) lies 0.32 eV above the valence-band top and 1.27 eV below the conduction-band bottom. (+1/0) lies 0.55 eV above the valence-band top and 1.04 eV below the conduction-band bottom. (0/−1) lies 1.04 eV above the valence-band top and 0.55 eV below the conduction-band bottom. (−1/−2) lies 1.45 eV above the valence-band top and 0.14 eV below the conduction-band bottom.", "Counting from the valence-band top, the study from r²SCAN+rVV10's energies, in HSE06's gap of 1.58 eV on r²SCAN's structure, has (+2/+1) at 0.19 eV; (+1/0) at 0.39 eV; (0/−1) at 0.82 eV; (−1/−2) at 1.28 eV.", "At a charge of +2, it has 6 S at 2.40 Å. At a charge of +1, with three unpaired electrons and 68% of the atoms' spin on one Ru, it has 4 S at 2.25 to 2.29 Å. At a charge of 0, with two unpaired electrons and 64% of the atoms' spin on one Ru, it has 4 S at 2.22 to 2.28 Å. At a charge of −1, with one unpaired electron and 43% of the atoms' spin on one Ru, it has 4 S at 2.19 to 2.22 Å. At a charge of −2, it has 4 S at 2.18 to 2.21 Å and 1 W at 2.65 Å.", "In HSE06 some of the charge is in a band at a charge of +4, so that state is left out.", "The defect's own relaxation in HSE06 gained 0.01 eV at +2, 0.01 eV at +1, 0.01 eV at 0, 0.01 eV at −1 and 0.02 eV at −2.", "At a charge of +1 the defect can capture an electron from the conduction-band bottom, which frees 1.04 eV. The atoms then move, by 2.0 amu^½ Å in mass-weighted distance, and give 0.13 eV to phonons, so the emission peaks at 0.91 eV. By the forces that set off that motion, the phonons' mean energy is 38 meV, and so the Huang–Rhys factor is 3.3. That makes the band 0.16 eV wide at half its height in the cold, and 0.21 eV at 300 K. The two states' parabolas cross 1.6 eV up, which is the classical barrier to capture without light. Any error in HSE06's gap passes into these energies. Stiff modes rule the phonons' mean energy, so the Huang–Rhys factor is a lower bound. This isn't the light of a transition within Ru's own d or f shells, which wasn't calculated. In our one test, HSE06 put the emission of C in GaN 0.6 eV too low.", "Where Ru has a partly filled d or f shell, its levels are less sure, since its starting structures and spins come from semilocal functionals, and a hybrid too can misplace such a shell. That near the conduction-band bottom, and at so high a charge, (−1/−2) may not lie in the gap at all, given the error of the correction for the cell's size.", "In r²SCAN another spin lay about as low at a charge of +1 and 0. The hybrid may not have been run with that spin, so such a charge may be more stable than it seems here.", "The charge +1 is stable by only 0.12 eV, which is within this method's error, so it may not be stable at all.", "The functionals r²SCAN+rVV10 and HSE06 agree that this defect can turn positive (a donor level) or negative (an acceptor level), and that it is stable at a charge of +2, +1, 0, −1 and −2. A level counts here however deep it is, and needn't dope the crystal. Of the levels that can be compared, (0/−1) differs most: r²SCAN+rVV10 and HSE06 put it 52% and 65% of the way up their gaps, and differ by 13% of the gap. These results aren't independent: the hybrid starts from r²SCAN+rVV10's structures and spins and tries no other charge, and r²SCAN+rVV10 takes HSE06's band edges. The defect wasn't calculated in DD-RSH-CAM.", "Across a series of dopants between the atoms in this crystal, r²SCAN+rVV10, HSE06 and DD-RSH-CAM only partly agree on the trend of the levels that all three give as values. Among 6 dopants, 10 pairs of those levels have the same charges and lie at least 5% of the gap apart in some functional, and all three put 7 of these pairs in the same order. That leaves out any level that one of them doesn't settle, on which they may agree less. On whether a dopant can turn positive, negative, both or neither anywhere in the gap, they agree for 10 of the 11 whose stable charges all three give."]}, "run_times": {"this_property": ["Our DFT code, r²SCAN single point, 2 runs (6 atoms): 5 s (98 k-points) and 5 s (432 k-points) on 4 vCPUs (AMD EPYC).", "Our DFT code, r²SCAN single point with band energies, 4 runs (6 atoms): from 4 s (98 k-points, bands at 7 k-points) to 5 s (98 k-points, bands at 21 k-points) on 4 vCPUs (AMD EPYC), summing to 18 s.", "Our DFT code, HSE06 single point with band energies (6 atoms, 243 k-points, bands at 4 k-points): 33 s on 16 vCPUs (AMD EPYC).", "Our DFT code, r²SCAN DFPT Γ-point phonons, permittivity and Born charges with their ground state (6 atoms, 243 k-points, further k-points of its own for the field's response): 18 s on 16 vCPUs (AMD EPYC).", "pydefect, finite-size charge corrections, 44 runs: 2 to 4 s each on 4 vCPUs, summing to 1.7 min.", "Its runs, timed or not, include those on the perfect crystal, and the semilocal search for the defect's structures."]}}